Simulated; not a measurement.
{"formula": "Nb2CrPt9", "space_group": "P4/mmm", "property": "Bader charges", "method": {"name": "r²SCAN, with Bader's analysis of the density", "program": "our DFT code", "known_error": "In our tests on over 100 crystals, our DFT code's and VASP's mean charges of an element differed by 0.01 e in the median, and by about 0.3 e at most, in perchlorates, where our DFT code's match a calculation with all the electrons."}, "notes": ["Sites are numbered by element in the order of the structure's list, and are given only where an element's atoms differ by 0.05 e or more.", "A Bader charge is not an oxidation state: in a salt it's usually smaller, and in an alloy it also counts how the atoms share the space.", "Our own script averages the atoms' charges, and gives any maximum of the density on a bond between two like atoms of a non-metal or metalloid to those atoms.", "Electrons between the atoms, as in an electride, count as an atom's unless the density has a maximum there.", "The values leave out spin–orbit coupling.", "The remaining notes are on the crystal's structure and ground state.", "r²SCAN puts the magnetic metals Cr, Fe and Co too low in energy beside many of their compounds, so one that has been made can seem unstable, most of all where that element is among its competing phases.", "r²SCAN can give a metal moments that are too large, or that the real one lacks, and can choose the wrong order."], "caution": "The crystal's structure or ground state is in some doubt; see the notes after the results.", "structure": {"cell": {"a": 3.96, "c": 11.845}, "sites": [["Nb", "2g", 0, 0, 0.3256], ["Cr", "1a", 0, 0, 0], ["Pt", "1c", 0.5, 0.5, 0], ["Pt", "2e", 0, 0.5, 0.5], ["Pt", "2h", 0.5, 0.5, 0.3355], ["Pt", "4i", 0, 0.5, 0.1698]], "relaxed_in": "r²SCAN", "starting_structure": "a calculated one from the Alexandria database"}, "values": {"mean_charges_e": {"Nb": 1.73, "Cr": 1.09, "Pt": -0.51}, "charges_of_unlike_sites_e": {"Pt1": -0.47, "Pt2": -0.53, "Pt3": -0.53, "Pt4": -0.49}, "mean_basin_volumes_Å3": {"Nb": 11.5, "Cr": 10.2, "Pt": 16.9}}, "ground_state": {"method": "r²SCAN", "program": "our DFT code", "energy_above_hull_meV_per_atom": 19, "magnetic_order": "ferromagnetic", "kind_of_order_is_decided_in_this_method": false}, "notes_on_the_results": {"notes": ["The remaining notes are on the crystal's structure and ground state.", "The magnetic order is undecided, since the lowest states are too close to rank with confidence."]}, "run_times": {"this_property": ["Our DFT code, r²SCAN single point with Bader charges (12 atoms, 648 k-points, spin-polarised): 32 s on 16 vCPUs (AMD EPYC)."]}}